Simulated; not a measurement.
{"material": "AlN with Ca on 16.7% of the cation sites and Si on 16.7% of the cation sites, as a (0001) film at +1% biaxial strain", "wanted": "its permittivity, stiffness and piezoelectric constants", "series": ["AlN with 8 X on cation sites and 8 Si on cation sites, in a cell of 48 formula units, as a film at +1% strain: the element X changes", "AlN with 8 Ca on cation sites and 8 X on cation sites, in a cell of 48 formula units, as a film at +1% strain: the element X changes", "AlN with n Ca on cation sites and n Si on cation sites, in a cell of 48 formula units, as a film at +1% strain: the number n changes", "AlN with 8 Ca on cation sites and 8 Si on cation sites, in a cell of 48 formula units, as a film: the strain changes"], "method": "Plane-wave PAW DFT in our DFT code, at 0 K, in a neutral periodic cell of 48 formula units, Al32Ca8Si8N48, with a smooth cutoff centred at 570 eV (510 in HSE06). Structures were searched with the learned potential PET-MAD, and relaxed on the forces of r²SCAN+rVV10. The cations are in one fixed quasi-random arrangement. The film is a bulk cell with no surfaces, whose plane is held at this strain from the same composition's stress-free wurtzite phase (positive is tensile). Its height is free. Values in r²SCAN, PBEsol and LDA are each relaxed again in that functional, on its own lattice. Gaps are between the last filled and the first empty level on four k-points that include Γ, after a search for lower electronic states, and HSE06's are on the r²SCAN+rVV10 structures. Optical permittivities and Born charges are by perturbation theory, on k-points that our DFT code refines. The ions' harmonic response, the stiffness and the Berry phases are by finite differences on the k-point (¼, ¼, ¼).", "definitions": "Permittivities are relative and at fixed strain, stiffnesses are at fixed field, and piezoelectric constants are the proper ones. All are those of one domain, with no part from moving walls, hopping defects or a change of phase. Axis 3 is c, from a cation to the anion that it bonds along c, and the tensors are averaged about it. d33f = e33/C33 and e31f = e31 − e33·C13/C33 are a clamped film's, kt² = e33²/(e33² + ε₀·ε33·C33), and the sound speed is the longitudinal one at open circuit. Stiffnesses are the slopes of the stress in the strained state, and C13 is that of σ3. The effective polar frequency is that at which one vibration with all the Born charges' strength would give the ions' part of the permittivity. The shifts are means along axis 3, for a field or a strain along it, and linearity is tested only there. Coordinations are Hoppe's effective ones.", "known_errors": ["Mean errors of r²SCAN+rVV10 against measurements at room temperature, with marks that were set beforehand: undoped wurtzites' stiffness, 5% on 15 values (mark 10%); undoped wurtzites' piezoelectric constants, 17% on 6 values (mark 20%); undoped wurtzites' static permittivity, 8% on 5 values (mark 15%); AlScN's stiffness, 5% on 14 values (mark 10%) and 8% on 6 changes with doping (mark 50%); AlScN's piezoelectric constants e, 10% on 11 values (mark 20%) and 22% on 2 changes with doping (mark 50%); AlScN's piezoelectric constants d, 13% on 7 values (mark 30%); d33 in wurtzite alloys other than AlScN, 57% on 4 values (mark 30%), which misses; their gain in d33, 37% on 6 changes with doping (mark 50%); AlN alloys' coupling, 36% on 7 values (mark 30%) and 65% on 2 changes with doping (mark 50%), which misses; AlN alloys' sound speed, 6% on 5 values (mark 7%) and 20% on 3 changes with doping (mark 50%); AlN alloys' static permittivity, 19% on 8 values (mark 20%); wurtzites' optical permittivity, 12% on 11 values (mark 10%) and 37% on 5 changes with doping (mark 50%), which misses.", "For AlN and its alloys alone, the sizes were off by these amounts: static permittivity −35 to +15% (9 values); constants e −13 to +24% (14 values); constants d −22 to +28% (9 values); coupling −4 to +94% (7 values); stiffness −16 to +14% (19 values); optical permittivity −6 to −3% (3 values).", "Most alloys' measured values are films' or resonators', and laboratories differ by up to about half, so that error may not all be the method's. Strained films, GaN's piezoelectric constants and hosts other than AlN, GaN and ZnO weren't checked against measurements.", "Against denser k-meshes, in three alloys, the semilocal permittivities, stiffnesses and e33 moved by 0.2% at most, and the shears' e by under 2%.", "In 8 polar cells VASP, along our DFT code's patterns of shifts, differed on average by 12.6% in the ions' part of ε33, 1.2% in e33 and 0.3% in C33.", "In 12 nitride alloys, the standard deviation between two or three quasi-random arrangements was 0 to 8% in e33, 1 to 12% in d33f and 0 to 5% in ε33."], "phases": {"wurtzite": {"static_permittivity_33": {"r²SCAN+rVV10": 10.79, "r²SCAN": 11.01, "PBEsol": 11.5, "LDA": 11.11}, "static_permittivity_11": {"r²SCAN+rVV10": 9.38, "r²SCAN": 9.43, "PBEsol": 9.95, "LDA": 9.7}, "optical_permittivity_33": {"r²SCAN+rVV10": 4.6, "r²SCAN": 4.58, "PBEsol": 5.04, "LDA": 4.95}, "optical_permittivity_11": {"r²SCAN+rVV10": 4.52, "r²SCAN": 4.5, "PBEsol": 4.92, "LDA": 4.84}, "e33_C_per_m2": {"r²SCAN+rVV10": 1.26, "r²SCAN": 1.13, "PBEsol": 1.4, "LDA": 1.52}, "e31_C_per_m2": {"r²SCAN+rVV10": -0.49, "r²SCAN": -0.47, "PBEsol": -0.52, "LDA": -0.55}, "e15_C_per_m2": {"r²SCAN+rVV10": -0.29, "r²SCAN": -0.26, "PBEsol": -0.31, "LDA": -0.33}, "d33f_pm_per_V": {"r²SCAN+rVV10": 4.48, "r²SCAN": 4.08, "PBEsol": 5.38, "LDA": 5.56}, "e31f_C_per_m2": {"r²SCAN+rVV10": -0.94, "r²SCAN": -0.87, "PBEsol": -1.06, "LDA": -1.14}, "thickness_coupling_kt2_percent": {"r²SCAN+rVV10": 5.6, "r²SCAN": 4.5, "PBEsol": 6.9, "LDA": 7.9}, "C33_GPa": {"r²SCAN+rVV10": 282, "r²SCAN": 278, "PBEsol": 260, "LDA": 274}, "C11_GPa": {"r²SCAN+rVV10": 300, "r²SCAN": 298, "PBEsol": 281, "LDA": 295}, "C12_GPa": {"r²SCAN+rVV10": 119, "r²SCAN": 115, "PBEsol": 115, "LDA": 123}, "C13_GPa": {"r²SCAN+rVV10": 100, "r²SCAN": 97, "PBEsol": 99, "LDA": 106}, "C44_GPa": {"r²SCAN+rVV10": 96, "r²SCAN": 97, "PBEsol": 89, "LDA": 93}, "sound_speed_along_c_km_per_s": {"r²SCAN+rVV10": 9.66, "r²SCAN": 9.56, "PBEsol": 9.37, "LDA": 9.55}, "gap_eV": {"r²SCAN+rVV10": 2.83, "r²SCAN": 2.83, "PBEsol": 2.28, "LDA": 2.48, "HSE06": 3.59}, "lattice_constants_A": {"r²SCAN+rVV10": [3.212, 5.042], "r²SCAN": [3.217, 5.052], "PBEsol": [3.219, 5.042], "LDA": [3.193, 4.998]}, "what_explains_them_in_r²SCAN+rVV10": {"c_over_a": 1.57, "mean_u": 0.3862, "least_and_most_buckling_of_a_column_A": [0.15, 0.75], "volume_per_cation_site_A3": 22.53, "density_g_per_cm3": 3.195, "by_element": {"Al": {"coordination": 3.8, "bond_A": 1.901, "bader_charge_e": 2.49, "born_charge_11_33_e": [2.59, 2.71], "shift_against_N_pm_per_MV_per_cm": 0.29, "shift_against_N_pm_per_percent_of_strain": 0.76}, "Ca": {"coordination": 4.1, "bond_A": 2.266, "bader_charge_e": 1.43, "born_charge_11_33_e": [2.18, 2.22], "shift_against_N_pm_per_MV_per_cm": 0.33, "shift_against_N_pm_per_percent_of_strain": 1.99}, "Si": {"coordination": 3.8, "bond_A": 1.778, "bader_charge_e": 3.12, "born_charge_11_33_e": [3.11, 3.15], "shift_against_N_pm_per_MV_per_cm": 0.2, "shift_against_N_pm_per_percent_of_strain": 0.5}, "N": {"coordination": 3.3, "bond_A": 1.877, "bader_charge_e": -2.42, "born_charge_11_33_e": [-2.61, -2.7]}}, "mean_stress_in_the_plane_GPa": 3.6, "effective_polar_frequency_11_33_per_cm": [575, 527], "ions'_part_of_the_permittivity_33": {"linear": 6.18, "between fields of ±1 MV/cm": 6.19}, "with_the_ions_clamped": {"e33_C_per_m2": -0.42, "C33_GPa": 415}, "ions'_part_of_e33_C_per_m2": {"linear": 1.68, "between strains of ±0.5%": 1.68}}}}, "changes": {"from": "AlN with Ca on 16.7% of the cation sites and Si on 16.7% of the cation sites, as a (0001) film at 0% biaxial strain", "the wurtzite phase's static permittivity along c": {"r²SCAN+rVV10": -0.09, "r²SCAN": -0.25, "PBEsol": 0.0, "LDA": 0.03, "methods_agree_on_the_sign": "too close to tell"}, "the wurtzite phase's e33, in C/m²": {"r²SCAN+rVV10": 0.22, "r²SCAN": 0.27, "PBEsol": 0.21, "LDA": 0.19, "methods_agree_on_the_sign": "yes"}, "the wurtzite phase's d33 with its plane clamped, in pm/V": {"r²SCAN+rVV10": 0.98, "r²SCAN": 1.13, "PBEsol": 1.07, "LDA": 1.02, "methods_agree_on_the_sign": "yes"}, "the wurtzite phase's thickness coupling kt², in %": {"r²SCAN+rVV10": 2.0, "r²SCAN": 2.0, "PBEsol": 2.1, "LDA": 2.1, "methods_agree_on_the_sign": "yes"}, "the wurtzite phase's C33, in GPa": {"r²SCAN+rVV10": -15, "r²SCAN": -12, "PBEsol": -16, "LDA": -18, "methods_agree_on_the_sign": "yes"}}, "r²SCAN+rVV10_structure_of_the_wurtzite_phase": {"cell_A": [[9.637, 0.0, 0.0], [0.0, 11.128, 0.0], [0.0, 0.0, 10.085]], "fractional_positions": {"Al": "0.9972 0.9984 0.0004; 0.1735 0.2460 0.0021; 0.0037 0.1570 0.2485; 0.9981 0.9977 0.5000; 0.1647 0.2570 0.5027; 0.9993 0.1691 0.7490; 0.1610 0.4194 0.7397; 0.9862 0.6668 0.2525; 0.1627 0.9120 0.2493; 0.0009 0.5008 0.5056; 0.9976 0.6635 0.7475; 0.1526 0.9058 0.7507; 0.3330 0.1597 0.2531; 0.4997 0.4221 0.2476; 0.5021 0.2571 0.4940; 0.3296 0.5039 0.0177; 0.4988 0.7309 0.0036; 0.5104 0.9177 0.2582; 0.5175 0.7516 0.4958; 0.5147 0.9017 0.7507; 0.8407 0.2592 0.9957; 0.6699 0.1687 0.2548; 0.6698 0.0036 0.5029; 0.8373 0.2475 0.4990; 0.6703 0.1779 0.7427; 0.8410 0.4178 0.7447; 0.6692 0.4950 0.0080; 0.8270 0.9183 0.2622; 0.6695 0.4999 0.4979; 0.8319 0.7535 0.5093; 0.6745 0.6616 0.7454; 0.8377 0.9274 0.7451", "Ca": "0.1595 0.4068 0.2401; 0.3334 0.9877 0.9846; 0.3316 0.9924 0.4945; 0.3377 0.1599 0.7371; 0.5078 0.4227 0.7611; 0.3359 0.6913 0.7483; 0.6580 0.0183 0.9880; 0.8225 0.7580 0.9820", "Si": "0.0002 0.4991 0.0001; 0.1644 0.7358 0.0066; 0.1450 0.7481 0.4969; 0.5014 0.2648 0.0135; 0.3344 0.6641 0.2557; 0.3236 0.4974 0.5053; 0.8323 0.4193 0.2497; 0.6705 0.6655 0.2603", "N": "0.9942 0.9915 0.1926; 0.1669 0.2156 0.1824; 0.0018 0.1650 0.4372; 0.1682 0.4267 0.4579; 0.0071 0.0065 0.6860; 0.1428 0.2627 0.6869; 0.0062 0.1688 0.9416; 0.1577 0.4200 0.9638; 0.9641 0.5100 0.1759; 0.1692 0.7371 0.1905; 0.9986 0.6629 0.4405; 0.1358 0.8892 0.4304; 0.9990 0.5030 0.6921; 0.1320 0.7547 0.6647; 0.0276 0.6450 0.9420; 0.1353 0.8782 0.9450; 0.3361 0.9882 0.2242; 0.5058 0.2521 0.1948; 0.3315 0.1942 0.4369; 0.4895 0.4331 0.4415; 0.3315 0.9545 0.7246; 0.5241 0.2483 0.6682; 0.3540 0.1975 0.9588; 0.4957 0.4193 0.9944; 0.3481 0.5195 0.2035; 0.5042 0.7344 0.2072; 0.3160 0.6660 0.4373; 0.5301 0.9044 0.4376; 0.3142 0.5002 0.6730; 0.5380 0.7509 0.6708; 0.3199 0.6650 0.9739; 0.5165 0.8752 0.9328; 0.6708 0.0055 0.2121; 0.8363 0.2668 0.1908; 0.6728 0.1728 0.4385; 0.8397 0.4168 0.4255; 0.6687 0.0079 0.6948; 0.8389 0.2536 0.6890; 0.6599 0.2194 0.9361; 0.8487 0.4263 0.9412; 0.6779 0.5051 0.2048; 0.8167 0.7482 0.2151; 0.6730 0.6605 0.4325; 0.8344 0.9169 0.4526; 0.7006 0.5090 0.6747; 0.8375 0.7528 0.7026; 0.6379 0.6367 0.9284; 0.8481 0.9425 0.9215"}}, "run_times": ["one phase's search with PET-MAD, and its r²SCAN+rVV10 relaxations in our DFT code, 2 runs (96 atoms): 177 to 257 s each on 8 vCPUs (AMD EPYC).", "one phase's r²SCAN+rVV10 relaxations in our DFT code as a clamped film, with starts and steps from PET-MAD (96 atoms): 111 s on 8 vCPUs (AMD EPYC).", "r²SCAN+rVV10 relaxations and responses to fields and strains, for 1 phase, in our DFT code (96 atoms): 938 s on 16 vCPUs (Intel Xeon).", "the phases relaxed again in r²SCAN, in our DFT code, with steps from PET-MAD (96 atoms): 81 s on 8 vCPUs (Intel Xeon).", "r²SCAN relaxations and responses to fields and strains, for 1 phase, in our DFT code (96 atoms): 1,873 s on 16 vCPUs (Intel Xeon).", "the phases relaxed again in PBEsol, in our DFT code, with steps from PET-MAD (96 atoms): 108 s on 8 vCPUs (Intel Xeon).", "PBEsol relaxations and responses to fields and strains, for 1 phase, in our DFT code (96 atoms): 494 s on 16 vCPUs (Intel Xeon).", "the phases relaxed again in LDA, in our DFT code, with steps from PET-MAD (96 atoms): 69 s on 8 vCPUs (Intel Xeon).", "LDA relaxations and responses to fields and strains, for 1 phase, in our DFT code (96 atoms): 380 s on 16 vCPUs (Intel Xeon).", "HSE06 single points in our DFT code, with a search for lower electronic states (96 atoms): 186 s on 16 vCPUs (Intel Xeon)."]}